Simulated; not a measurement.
{"formula": "Sr2Zn4AlSi3", "space_group": "P-4m2", "property": "plasma frequency and Fermi velocity", "method": {"name": "r²SCAN", "program": "The DFT code and BoltzTraP2 26.3.1", "known_error": "In our tests on 28 metals, its plasma frequencies missed the measured ones by 13% in the median and were mostly too high, most of all in the magnets Fe and FeSn, at 1.7 and 2.6 times the measured."}, "notes": ["BoltzTraP2 interpolated the bands from 693 irreducible k-points. The sums over the Fermi surface are at 300 K, without spin–orbit coupling. The plasma frequency is Drude's, unscreened. All electrons are taken to have one mean free path λ, which isn't calculated. Correlations that make electrons heavier are left out."], "values": {"plasma_frequency_eV": 4.11, "rms_fermi_velocity_1e5_m_per_s": 7.54, "resistivity_times_mean_free_path_1e-16_ohm_m2": 25.4, "lowest_plasma_frequency_eV": 1.57, "highest_plasma_frequency_eV": 4.91, "resistivity_times_mean_free_path_along_best_axis_1e-16_ohm_m2": 18.5, "resistivity_times_mean_free_path_along_worst_axis_1e-16_ohm_m2": 102}, "structure": {"cell": {"a": 4.236, "c": 10.713}, "sites": [["Sr", "2g", 0, 0.5, 0.2431], ["Zn", "1a", 0, 0, 0], ["Zn", "1b", 0.5, 0.5, 0], ["Zn", "2g", 0, 0.5, 0.6387], ["Al", "1c", 0.5, 0.5, 0.5], ["Si", "1d", 0, 0, 0.5], ["Si", "2g", 0, 0.5, 0.8683]], "relaxed_in": "r²SCAN", "starting_structure": "a calculated one from the Alexandria database"}, "ground_state": {"method": "r²SCAN", "program": "dft", "energy_above_hull_meV_per_atom": 17, "magnetic_order": "none"}, "notes_on_the_results": {"notes": ["The plasma frequency is 4.91 eV in the ab plane and 1.57 along c, with a root mean square of 4.11. On their own k-mesh, these sums have 0.22 states per eV and atom at the Fermi level.", "The resistivity times λ is 18.5 × 10⁻¹⁶ Ω m² in the ab plane and 102 along c, with a harmonic mean of 25.4."]}, "run_times": {"this_property": ["r²SCAN single point with band energies (10 atoms, 256 k-points, bands at 50 k-points): 20 s on 4 vCPUs (AMD EPYC).", "r²SCAN single point with band energies, 6 runs (10 atoms, 256 k-points): from 10 s (bands at 115 k-points) to 30 s (bands at 693 k-points) on 16 vCPUs (AMD EPYC), summing to 1.7 min.", "BoltzTraP2, band interpolation and Boltzmann transport, 4 runs (10 atoms, 4 bands): from 4 s (276 irreducible k-points) to 7 s (693 irreducible k-points) on 4 vCPUs (AMD EPYC), summing to 21 s.", "Together these used 30 vCPU-minutes."]}}